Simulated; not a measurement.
{"property": "XPS core-level shifts at a defect", "host": "zinc-blende ZnS", "formula": "ZnS", "space_group": "F-43m", "defect": "Ge on a site of Zn", "symbol": "Ge_Zn(+2)", "charge": 2, "series": ["Core-level shifts of Ge in zinc-blende ZnS", "Core-level shifts of the host's atoms around a guest on a site of Zn in zinc-blende ZnS"], "method": "Every value is calculated by DFT, and not measured, in the plane-wave PAW program VASP 6.6.1. The cell has 216 sites, on a lattice from r²SCAN in our DFT code, with one mean-value k-point, a cutoff of 410 eV, a finer grid for the density than usual and the PAW files Ge_d_GW, S_GW and Zn. The start is the lowest state of this charge in an earlier search of many sites, shapes and spins, in r²SCAN and HSE06. Its relaxation is in the meta-GGA r²SCAN, as a closed shell. That state's bonds, charges and core levels are used to choose at most three atoms, within 5.5 Å of the defect. On that structure, r²SCAN, the screened hybrid HSE06 and the GGA PBEsol give each one's binding energy as the difference of two total energies (ΔSCF), without and with a whole core hole. Its electron leaves the cell, the valence electrons relax, and the atoms and the other core electrons are held. The hole has no spin, and there is no spin–orbit coupling. Such an energy holds a constant of the PAW file, so only its shift is given, from a reference in the same supercell. Our own code aligns each cell with the perfect one by its far atoms' core levels, and takes out the potential of a charged defect's images, as Kumagai and Oba's point charges (Phys. Rev. B 89, 195205) in the crystal's calculated static permittivity. Bader charges are from critic2, with the smooth valence density summed in the whole density's basins, so they can differ from all-electron ones. The warm-ups start from neutral atoms' density, which in a charged cell draws a harmless warning from VASP's mixer (BRMIX).", "definitions": "A positive shift is to a higher binding energy. It's that between two peaks of one sample, with one Fermi level, in the limit of few defects. A defect that moves the Fermi level also moves all the peaks together, which isn't counted. A charged defect's own potential is counted, with no screening by free carriers or by a nearby defect of the other sign. The initial-state part is from the Kohn–Sham core level in the ground state, and the screening part is the rest, which is negative where the electrons screen the hole better than at the reference. The final state is the one that an SCF with a closed shell reached, and there are no satellites, widths or intensities. Few atoms lie beside a dilute defect, so a shift doesn't show that its peak could be seen. A small v is a vacancy.", "lab_check": "This method missed its lab check, whose mark was a mean miss of 25%. On 36 shifts of a host's atom with one or two known bonds changed, r²SCAN's mean miss was 0.63 eV, or 56% of the measured shifts' mean size (59% in HSE06 and 52% in PBEsol). Of the 34 that were measured at 0.3 eV or more, it gave 33 the right sign and 1 almost no shift, but it gave the smaller shift of Si–H in silicon the wrong sign. All are lines of O, C, Si, Ge or As, so no metal's line was checked, and none was measured at a lone defect in a bulk crystal. They are of the same bond at a surface, at an interface or in a film, where its strain, screening and charge differ. Our shift was too large in 13 of the 14 where our defect was charged (mostly O–H), and too small in 15 of the 22 where it was neutral. On 6 shifts between two forms of a guest, mostly in heavily doped or implanted samples, r²SCAN's mean miss was 2.55 eV (89%), with every sign right. Most of that miss is from two shifts in SiO₂ between forms of opposite charge, which it made about 2.5 times too large.", "known_error": "In our tests in r²SCAN, a cell about twice as large moved 35 shifts at 16 charged defects by a mean 0.02 eV (1.5% of their mean size) and at most 0.08, and 12 shifts at 6 neutral ones by a mean 0.04 eV (6%) and at most 0.15, at a deep defect in silicon. A cutoff of 600 eV with harder PAW files for the light elements moved 20 shifts by a mean 0.01 eV (0.7%). Like atoms' core levels in the perfect cells differ by up to 0.04 eV, and mostly by under 0.01, so a shift of under 0.1 eV means little. Searching 47 defects again, with three times the random moves, found a state that was over 0.1 eV lower at 5 of their 154 stable charges (3%), all in oxides.", "notes": ["In our tests on a few gas molecules, the frozen core of this PAW file for S made S 2p shifts about 6% larger than all-electron ΔSCF's in PySCF."], "lines": [{"line": "Ge 2p", "atom": "Ge1", "which": "the defect's own Ge", "neighbours_in_r²SCAN": "4 S at 2.26 Å", "Bader_charge_in_r²SCAN_e": 1.38, "against": "the line of Ge_Zn(0) in the same crystal", "note": "With the hole the lowest empty level lies only 0.20 eV in PBEsol above the highest filled one, at this k-point. So some charge may have fallen towards that hole, or another final state may lie close by, and this shift is less sure.", "shift_eV": {"r²SCAN": 2.42, "HSE06": 2.38, "PBEsol": 2.21}, "agreement_between_methods": "The three methods agree on the sign. They span 0.21 eV, or 9% of their mean size.", "parts_in_r²SCAN_eV": {"initial_state": 2.62, "screening": -0.2}, "alignment_and_images_included_in_r²SCAN_eV": 0.57, "reference_sites_in_r²SCAN": [{"neighbours": "4 S at 2.55 to 2.57 Å", "Bader_charge_e": 0.89}]}, {"line": "S 2p", "atom": "S3", "which": "the S whose bonds the defect changes most, or one of several such, which is on or near a site of its own, 2.3 Å from the nearest part of the defect", "neighbours_in_r²SCAN": "1 Ge at 2.26 Å and 3 Zn at 2.46 Å", "Bader_charge_in_r²SCAN_e": -0.85, "against": "the line of S in the perfect crystal", "shift_eV": {"r²SCAN": 1.58, "HSE06": 1.66, "PBEsol": 1.45}, "agreement_between_methods": "The three methods agree on the sign. They span 0.21 eV, or 13% of their mean size.", "parts_in_r²SCAN_eV": {"initial_state": 1.74, "screening": -0.16}, "alignment_and_images_included_in_r²SCAN_eV": 0.57, "reference_sites_in_r²SCAN": [{"neighbours": "4 Zn at 2.33 Å", "Bader_charge_e": -0.95}]}, {"line": "Zn 2p", "atom": "Zn7", "which": "of the Zn at and around the defect, the one with the largest initial-state shift, which is on or near a site of its own, 3.9 Å from the nearest part of the defect", "neighbours_in_r²SCAN": "4 S at 2.30 to 2.46 Å", "Bader_charge_in_r²SCAN_e": 0.95, "against": "the line of Zn in the perfect crystal", "shift_eV": {"r²SCAN": 0.88, "HSE06": 0.9, "PBEsol": 0.83}, "agreement_between_methods": "The three methods agree on the sign. They span 0.07 eV, or 8% of their mean size.", "parts_in_r²SCAN_eV": {"initial_state": 0.89, "screening": -0.01}, "alignment_and_images_included_in_r²SCAN_eV": 0.56, "reference_sites_in_r²SCAN": [{"neighbours": "4 S at 2.33 Å", "Bader_charge_e": 0.95}]}], "structure_in_r²SCAN": {"shape": "One Ge lies on a 4-fold site of Zn, with 4 S at 2.26 Å.", "largest_force_eV_per_Å": 0.01, "triplet_above_the_closed_shell_at_this_structure_and_k_point_eV": 2.23, "nearest_and_most_shifted_atoms": {"columns": "atom, x, y and z (Å from the defect's middle), Bader charge (e), and initial-state shift (eV; Ge 2p, S 2p and Zn 2p) from its own site in the perfect crystal, or for one of the defect's own atoms from its reference", "rows": ["Ge1 0.000 0.000 0.000 +1.38 +2.62", "S2 -1.302 1.304 -1.304 -0.85 +1.74", "S3 -1.303 -1.303 1.304 -0.85 +1.74", "S4 1.304 1.304 1.302 -0.85 +1.74", "S5 1.303 -1.303 -1.304 -0.85 +1.74", "Zn6 2.743 0.075 -2.743 +0.95 +0.89", "Zn7 -2.743 -2.743 -0.074 +0.95 +0.89", "Zn8 -2.743 2.744 0.075 +0.95 +0.89", "Zn9 2.744 -2.743 0.075 +0.95 +0.89", "Zn10 -0.075 2.744 2.743 +0.95 +0.89", "Zn11 -2.744 -0.075 -2.743 +0.95 +0.89", "Zn12 2.744 -0.075 2.744 +0.95 +0.89", "Zn13 -2.743 0.075 2.744 +0.95 +0.89", "Zn14 0.076 2.744 -2.744 +0.95 +0.89", "Zn15 2.744 2.744 -0.076 +0.95 +0.89", "Zn16 0.076 -2.744 2.744 +0.95 +0.89", "Zn17 -0.076 -2.744 -2.744 +0.95 +0.89"]}, "references": {"Ge_Zn(0)": "One Ge lies on a 4-fold site of Zn, with 4 S at 2.55 to 2.57 Å."}, "primitive_cell_Å": ["2.6951 -2.6951 0.0000", "-2.6951 0.0000 -2.6951", "2.6951 2.6951 0.0000"], "supercell_matrix": [[-3, 0, 3], [-3, 0, -3], [-3, -6, -3]], "nearest_image_Å": 16.2}, "run_times": ["r²SCAN relaxation in VASP, with core levels and a triplet's single point, 2 runs (216 atoms): 3,020 to 3,136 s each on 16 vCPUs (AMD EPYC).", "r²SCAN relaxation of the perfect cell in VASP, with core levels (216 atoms): 1,038 s on 16 vCPUs (AMD EPYC).", "r²SCAN single point in VASP, and its Bader charges in critic2, 3 runs (216 atoms): 1,210 to 1,545 s each on 16 vCPUs (AMD EPYC, Intel Xeon).", "r²SCAN single points without a core hole and with each, in VASP, from a semilocal warm-up, 4 runs (216 atoms): 1,246 to 3,390 s each on 16 vCPUs (Intel Xeon).", "HSE06 single point without a core hole, in VASP, from a semilocal warm-up, 3 runs (216 atoms): 5,061 to 6,808 s each on 16 vCPUs (AMD EPYC, Intel Xeon).", "HSE06 single point with a core hole, in VASP, from a semilocal warm-up, 6 runs (216 atoms): 4,810 to 7,956 s each on 16 vCPUs (AMD EPYC, Intel Xeon).", "PBEsol single points without a core hole and with each, in VASP, from a semilocal warm-up, 4 runs (216 atoms): 807 to 2,147 s each on 16 vCPUs (AMD EPYC, Intel Xeon).", "PBEsol single point without a core hole, in VASP, from a semilocal warm-up (216 atoms): 671 s on 16 vCPUs (Intel Xeon)."]}